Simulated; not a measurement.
{"material": "amorphous SiO₂/largely crystalline HfO₂ with an oxide layer of 50% Ga and 50% In", "family": "dipole layers between amorphous silica and largely crystalline hafnia", "design": {"dopant": "Ga", "codopant": "In", "share": 50}, "added_cations_1e14_per_cm2": {"Ga": 3.63, "In": 3.63}, "method": "Learned potentials made this structure. NEP89 quenched the two films, and PET-MAD relaxed them, and then, with every mass set to 25 u, melted the middle of the stack at 5000 K, held it at 3200 K for 4.5 ps, cooled it to 1400 K in 9 ps and then to 100 K, and relaxed it. r²SCAN at 500 eV (PAW, Γ point, dipole correction) then relaxed it for up to 12 steps, towards 0.12 eV/Å. Atoms tagged 0 stayed where the potentials put them, and those tagged 2 moved as one body. The undoped stacks' and crystalline oxides' values were calculated beforehand in the DFT code, with the same PAW files. A threshold shift is the vacuum step of a blank, which is the same stack with a layer of HfO₂, less this stack's.", "check_against_measurements": "This method missed its check: for six elements, differences between mean shifts were 0.32 V off, where 0.25 was allowed and predicting no change gives 0.44. That supports a large change's direction, and not its size. The other quantities are unchecked. No measured shift was compared for Ga. No measured shift was compared for In.", "limits": "There is no silicon channel, gate metal or fixed charge, and the layer was put at the interface by hand. The potentials have no explicit long-range electrostatics. PET-MAD's energies favour large dipoles more than r²SCAN's do, so it probably exaggerates differences between layers. The slab's free faces can set its gap. The melt's height is fixed by an assumed volume for each oxide, which the added thickness mostly repeats.", "note": "This is one small glass. Its step scatters from glass to glass by 0.6 to 1.2 V, depending on the layer, so only the mean of many is a prediction. A state's shares are as the DFT code divides it among the atoms, and another division would give other shares.", "zero_of_the_shifts": "The blank only adds HfO₂ to HfO₂, which should shift nothing, yet its vacuum step lies 0.26 ± 0.05 V from that of the stack with no layer, for an unknown cause. So the zero of these shifts is unsure by about that much, and those from the blank were mostly more negative than the measured ones. This layer's mean shift is negative from the blank and positive from the stack with no layer, so the calculation doesn't show which way it moves a threshold.", "threshold_shift_of_all_cells_V": {"mean": -0.091, "standard_error": 0.069, "cells": 128, "mean_from_the_stack_with_no_layer": 0.173}, "r2SCAN": {"vacuum_step_hafnia_less_silica_eV": -1.399, "slab_gap_eV": 3.097, "highest_filled_state_shares": {"O": 0.93, "Si": 0.0, "Hf": 0.03, "Ga": 0.0, "In": 0.03}, "lowest_empty_state_shares": {"O": 0.52, "Si": 0.02, "Hf": 0.05, "Ga": 0.03, "In": 0.37}, "threshold_shift_V": 0.03, "largest_force_left_eV_per_angstrom": 0.089, "dopants": {"Ga": {"effective_coordination_number": 4.32, "oxygen_bond_angstrom": 1.869, "share_of_its_oxygens_on_Si": 0.44, "share_of_its_oxygens_on_Hf": 0.5}, "In": {"effective_coordination_number": 4.53, "oxygen_bond_angstrom": 2.106, "share_of_its_oxygens_on_Si": 0.19, "share_of_its_oxygens_on_Hf": 0.75}}, "Si_O_Si_bridges": 43, "oxygens_on_one_Si": 11, "O_O_bonds": 0}, "structure_from_the_learned_potentials": {"cell_angstrom": [10.5, 10.5, 29.0], "elements": "O O Si O O O O Si Si O O Si O O O Si O O Si Si Si O O Si O O O Si O O Si Si O O O O O Si Si O O O Si Si O O Si O O Si O O O O O O O O O Si O Si Si O O O O Si Si O O Si Hf O O O Hf Hf O O O Hf O Hf O Hf Hf O O Hf Hf O O O O Hf O O O O Hf Hf O Hf Hf O O O O O O O O O Hf Hf Hf Hf O O O O O Hf O O Hf O O O O Hf O O O Hf Hf O O O Hf O O O Ga O O O In O Ga O O In In O O O Ga O Ga In O O", "tags": "10001011101011000110110111110011001110110101000100010101111001010000100011221212111121222222212221121212211211221112122212211111111212221122122111111111111111111111", "positions_angstrom": [[10.166, 0.843, 11.88], [0.514, 7.755, 8.11], [7.578, 5.099, 6.149], [5.448, 2.96, 7.503], [3.258, 10.458, 10.899], [6.96, 9.418, 5.931], [9.223, 4.564, 12.174], [5.976, 4.994, 13.498], [2.606, 0.535, 9.544], [1.35, 4.02, 5.564], [2.261, 1.565, 13.655], [0.034, 3.964, 6.549], [1.196, 1.217, 9.897], [10.026, 2.929, 14.511], [3.249, 5.728, 5.794], [6.077, 6.374, 8.402], [7.47, 6.648, 5.575], [9.989, 5.779, 9.933], [10.043, 1.4, 10.184], [3.808, 7.034, 6.559], [5.153, 3.174, 11.062], [5.896, 4.122, 12.121], [5.039, 7.69, 5.73], [4.593, 9.864, 11.544], [1.315, 4.51, 11.332], [8.209, 0.852, 10.599], [6.209, 2.291, 10.224], [5.136, 6.744, 11.385], [6.71, 7.757, 7.835], [0.316, 5.029, 7.74], [6.753, 0.821, 9.837], [3.828, 1.477, 13.307], [4.504, 6.445, 7.933], [2.979, 3.756, 7.636], [4.618, 0.057, 13.048], [5.893, 10.272, 10.7], [4.693, 5.01, 14.528], [4.164, 3.02, 8.46], [10.206, 4.46, 10.919], [1.86, 9.394, 12.943], [4.05, 3.232, 5.312], [1.978, 6.311, 9.592], [5.555, 2.891, 5.896], [1.681, 7.915, 13.53], [9.461, 0.794, 8.743], [3.743, 1.508, 8.868], [9.966, 0.881, 7.213], [4.633, 8.264, 11.579], [0.534, 10.145, 6.9], [2.902, 4.169, 6.044], [2.411, 9.718, 8.64], [6.01, 6.42, 10.044], [6.595, 4.036, 5.384], [4.114, 2.36, 11.988], [0.008, 2.388, 6.936], [6.034, 6.511, 12.786], [0.017, 5.92, 18.923], [3.792, 5.83, 11.461], [1.595, 6.903, 12.271], [0.559, 6.25, 8.751], [9.084, 4.483, 5.983], [10.128, 8.93, 15.396], [1.488, 8.949, 7.554], [4.369, 3.876, 9.826], [8.576, 0.774, 6.403], [6.12, 1.372, 5.721], [6.996, 5.216, 7.684], [7.029, 0.372, 6.657], [2.184, 5.886, 11.161], [2.605, 8.134, 6.668], [6.599, 0.377, 8.282], [6.583, 7.89, 6.211], [10.053, 1.698, 15.92], [3.034, 9.045, 20.016], [6.509, 5.538, 23.68], [1.59, 0.29, 21.874], [6.713, 5.508, 18.356], [2.701, 9.036, 22.156], [0.747, 3.52, 18.736], [9.367, 3.788, 21.676], [2.906, 5.417, 19.915], [4.449, 3.634, 19.584], [6.375, 10.052, 15.493], [9.513, 4.036, 19.531], [4.067, 2.04, 23.644], [4.107, 6.548, 15.722], [0.115, 0.286, 23.261], [4.12, 0.29, 21.68], [9.316, 2.039, 23.636], [2.704, 2.039, 22.165], [7.951, 5.537, 22.152], [9.314, 5.542, 23.632], [6.511, 9.032, 23.681], [2.973, 2.017, 20.04], [1.258, 2.038, 23.688], [5.366, 0.284, 23.265], [4.118, 3.786, 21.681], [0.121, 8.83, 19.507], [8.083, 2.018, 16.339], [6.837, 3.785, 21.873], [4.167, 7.237, 19.435], [5.364, 7.284, 23.259], [3.166, 3.473, 17.962], [5.365, 3.786, 23.266], [7.953, 2.036, 22.158], [8.171, 5.605, 20.066], [0.599, 9.035, 16.671], [1.588, 3.788, 21.875], [2.508, 7.344, 18.096], [8.125, 9.063, 20.112], [9.365, 7.286, 21.669], [6.837, 0.286, 21.871], [8.589, 8.605, 15.708], [5.375, 8.796, 18.898], [6.864, 9.222, 17.313], [0.112, 3.787, 23.264], [9.413, 0.104, 19.544], [2.701, 5.539, 22.158], [1.257, 5.54, 23.682], [9.369, 0.291, 21.674], [5.887, 0.484, 17.886], [4.115, 7.285, 21.674], [6.51, 2.034, 23.685], [4.506, 0.225, 19.439], [5.564, 1.99, 19.899], [0.559, 0.695, 18.583], [1.69, 9.279, 18.319], [5.86, 7.54, 15.651], [8.444, 10.343, 17.854], [10.258, 0.034, 14.703], [3.056, 0.307, 18.036], [0.112, 7.287, 23.256], [5.749, 3.757, 17.934], [1.584, 7.288, 21.864], [4.067, 9.035, 23.631], [7.951, 9.036, 22.15], [9.163, 7.385, 19.526], [4.521, 2.136, 14.69], [6.835, 7.286, 21.863], [1.259, 9.034, 23.681], [1.839, 5.278, 18.216], [9.316, 9.038, 23.626], [4.066, 5.54, 23.636], [7.258, 4.484, 14.317], [0.95, 0.396, 13.146], [2.489, 5.222, 16.238], [8.272, 4.108, 18.044], [2.896, 7.566, 14.553], [7.095, 2.156, 18.257], [0.236, 7.897, 14.312], [8.349, 0.405, 12.392], [7.686, 1.849, 13.335], [4.868, 6.341, 17.659], [6.995, 8.424, 14.236], [6.54, 1.504, 15.056], [5.491, 5.529, 19.925], [8.588, 2.057, 19.857], [7.723, 7.323, 18.074], [8.622, 3.538, 13.505], [9.888, 3.022, 10.199], [1.922, 1.982, 18.412], [3.096, 3.268, 15.815], [1.434, 2.153, 16.468], [7.899, 9.226, 12.678]]}, "structure_after_r2SCAN": {"cell_angstrom": [10.5, 10.5, 29.0], "elements": "O O Si O O O O Si Si O O Si O O O Si O O Si Si Si O O Si O O O Si O O Si Si O O O O O Si Si O O O Si Si O O Si O O Si O O O O O O O O O Si O Si Si O O O O Si Si O O Si Hf O O O Hf Hf O O O Hf O Hf O Hf Hf O O Hf Hf O O O O Hf O O O O Hf Hf O Hf Hf O O O O O O O O O Hf Hf Hf Hf O O O O O Hf O O Hf O O O O Hf O O O Hf Hf O O O Hf O O O Ga O O O In O Ga O O In In O O O Ga O Ga In O O", "tags": "10001011101011000110110111110011001110110101000100010101111001010000100011221212111121222222212221121212211211221112122212211111111212221122122111111111111111111111", "positions_angstrom": [[10.198, 0.793, 11.823], [0.514, 7.755, 8.11], [7.578, 5.099, 6.149], [5.448, 2.96, 7.503], [3.275, 10.446, 10.877], [6.96, 9.418, 5.931], [9.277, 4.554, 12.179], [6.035, 4.943, 13.453], [2.609, 0.539, 9.535], [1.35, 4.02, 5.564], [2.296, 1.497, 13.594], [0.034, 3.964, 6.549], [1.21, 1.236, 9.872], [10.075, 2.78, 14.396], [3.249, 5.728, 5.794], [6.077, 6.374, 8.402], [7.47, 6.648, 5.575], [10.013, 5.778, 9.944], [10.05, 1.394, 10.172], [3.808, 7.034, 6.559], [5.175, 3.15, 11.038], [5.961, 4.075, 12.079], [5.039, 7.69, 5.73], [4.606, 9.813, 11.495], [1.354, 4.45, 11.259], [8.216, 0.835, 10.594], [6.198, 2.233, 10.211], [5.148, 6.705, 11.363], [6.71, 7.757, 7.835], [0.316, 5.029, 7.74], [6.77, 0.776, 9.838], [3.862, 1.42, 13.236], [4.504, 6.445, 7.933], [2.979, 3.756, 7.636], [4.666, 0.014, 12.987], [5.914, 10.187, 10.653], [4.736, 4.948, 14.442], [4.164, 3.02, 8.46], [10.23, 4.439, 10.904], [1.904, 9.331, 12.86], [4.05, 3.232, 5.312], [2.009, 6.274, 9.533], [5.555, 2.891, 5.896], [1.737, 7.843, 13.427], [9.461, 0.794, 8.743], [3.743, 1.508, 8.868], [9.966, 0.881, 7.213], [4.62, 8.214, 11.567], [0.534, 10.145, 6.9], [2.902, 4.169, 6.044], [2.411, 9.718, 8.64], [6.035, 6.403, 10.034], [6.595, 4.036, 5.384], [4.116, 2.348, 11.947], [0.008, 2.388, 6.936], [6.083, 6.466, 12.736], [0.102, 5.745, 18.716], [3.824, 5.772, 11.432], [1.621, 6.853, 12.162], [0.559, 6.25, 8.751], [9.084, 4.483, 5.983], [10.166, 8.807, 15.248], [1.488, 8.949, 7.554], [4.403, 3.876, 9.811], [8.576, 0.774, 6.403], [6.12, 1.372, 5.721], [6.996, 5.216, 7.684], [7.029, 0.372, 6.657], [2.226, 5.822, 11.089], [2.605, 8.134, 6.668], [6.599, 0.377, 8.282], [6.583, 7.89, 6.211], [10.07, 1.542, 15.797], [3.128, 8.854, 19.82], [6.624, 5.348, 23.486], [1.705, 0.1, 21.68], [6.824, 5.325, 18.17], [2.816, 8.847, 21.962], [0.862, 3.355, 18.602], [9.481, 3.598, 21.481], [3.003, 5.263, 19.726], [4.546, 3.473, 19.39], [6.482, 9.907, 15.326], [9.617, 3.867, 19.346], [4.181, 1.85, 23.45], [4.122, 6.462, 15.645], [0.229, 0.097, 23.067], [4.235, 0.101, 21.486], [9.43, 1.85, 23.441], [2.818, 1.85, 21.971], [8.066, 5.347, 21.958], [9.428, 5.353, 23.437], [6.625, 8.843, 23.486], [3.083, 1.839, 19.844], [1.372, 1.848, 23.494], [5.48, 0.094, 23.071], [4.232, 3.597, 21.487], [0.22, 8.63, 19.288], [8.119, 1.887, 16.189], [6.951, 3.595, 21.679], [4.28, 7.056, 19.256], [5.479, 7.095, 23.064], [3.252, 3.337, 17.77], [5.479, 3.596, 23.072], [8.067, 1.847, 21.964], [8.268, 5.423, 19.874], [0.672, 8.966, 16.49], [1.702, 3.598, 21.681], [2.647, 7.19, 17.831], [8.222, 8.879, 19.91], [9.479, 7.097, 21.475], [6.952, 0.096, 21.677], [8.644, 8.419, 15.569], [5.481, 8.61, 18.728], [6.975, 9.041, 17.134], [0.227, 3.598, 23.07], [9.52, -0.087, 19.355], [2.816, 5.35, 21.964], [1.371, 5.35, 23.488], [9.483, 0.102, 21.479], [6.007, 0.29, 17.728], [4.23, 7.095, 21.48], [6.624, 1.844, 23.49], [4.605, 0.044, 19.25], [5.652, 1.814, 19.715], [0.704, 0.514, 18.503], [1.799, 9.114, 18.127], [5.893, 7.433, 15.542], [8.588, 10.191, 17.639], [10.243, -0.096, 14.544], [3.172, 0.13, 17.836], [0.227, 7.097, 23.062], [5.855, 3.574, 17.766], [1.698, 7.098, 21.67], [4.182, 8.846, 23.436], [8.066, 8.846, 21.956], [9.259, 7.202, 19.334], [4.563, 2.058, 14.609], [6.95, 7.097, 21.669], [1.373, 8.844, 23.486], [1.913, 5.123, 18.038], [9.431, 8.848, 23.432], [4.18, 5.35, 23.442], [7.324, 4.455, 14.267], [0.991, 0.329, 13.056], [2.49, 5.088, 16.047], [8.396, 3.935, 17.852], [2.956, 7.496, 14.434], [7.19, 1.978, 18.11], [0.287, 7.77, 14.184], [8.397, 0.322, 12.364], [7.697, 1.786, 13.26], [4.957, 6.131, 17.512], [7.047, 8.269, 14.084], [6.544, 1.368, 14.963], [5.609, 5.348, 19.752], [8.7, 1.874, 19.667], [7.823, 7.139, 17.886], [8.656, 3.462, 13.455], [9.872, 3.014, 10.185], [2.024, 1.82, 18.243], [3.058, 3.138, 15.64], [1.457, 1.976, 16.344], [7.981, 9.128, 12.573]]}, "run_times": ["melt and quench of 2 cells with the learned potential PET-MAD, 64 runs (164 atoms): 2,065 to 4,685 s each on 4 vCPUs (AMD EPYC, Intel Xeon).", "r²SCAN relaxation, 128 runs (164 atoms): 97 to 764 s each on 16 vCPUs (AMD EPYC, Intel Xeon).", "HSE06 single point, 4 runs (164 atoms): 404 to 773 s each on 16 vCPUs (AMD EPYC, Intel Xeon)."]}